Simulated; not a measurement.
{"series": "A free film of a compound in the phase monoclinic (P2₁/c) with (001) faces, 6 layers of cations thick, in a 2×1 cell, at its crystal's own lattice, bare, doped with 1 × (2 Sc for the host's cation and 1 O vacancy) in the cell", "what_changes": "the compound", "about": "These values are gathered from the members' own records, and the series may have further members that aren't given here. A pair of members is compared in the methods that have both. The methods disagree on it if two put it in opposite orders, each by more than any stated margin, and it's otherwise too close to tell if one is within that margin. Signs are counted likewise. A percentage is null where the mean size is within the margin. Agreement between methods doesn't show that they're right.", "quantities": [{"quantity": "the segregation energy from the second to the top layer, in eV for each atom of the first-named dopant", "methods_and_checks": ["Single points, in VASP unless another code is named, on r²SCAN+rVV10 structures that the learned potential PET-MAD searched, at 0 K with static nuclei. One-shot HSE06 is HSE06's energy and levels on r²SCAN+rVV10's orbitals, without self-consistency. Each member is in the lowest form that was found to keep its phase and its dopants' depth, and their sites in those needn't be alike. r²SCAN+rVV10's segregation energies, against 4 estimated from annealed surfaces (Y in ZrO2 and Al2O3, Ca in MgO and Mg in Al2O3): 143% off on average (our mark is 50%), and 3 are too large in size; 4 of 4 have the right sign. This missed our marks. Their trends across dopants, and the solution energies, are unchecked. A search with twice the effort, from another seed, found a lower form, by over 0.05 eV a cell, in 3 of 35 of the dopants' depths that keep their phase. The largest gain was 1.05 eV a cell, or 70% of their mean solution energy."], "members": [{"member": "HfO2", "note": "Its record lists doubts. With the dopants in the second layer, the O vacancy has ended at or partly at the top face, so the values there include its own segregation.", "r²SCAN+rVV10": -0.439, "r²SCAN": -0.396, "PBEsol": -0.415, "LDA": -0.479, "one-shot HSE06": -0.32}, {"member": "ZrO2", "note": "Its record lists doubts. With the dopants in the second layer, the O vacancy has ended at or partly at the top face, so the values there include its own segregation. With the dopants in the middle, the bonds of a face's layer change by 0.45 Å, though the film passes our mark, so the values that count from it include that rearrangement.", "r²SCAN+rVV10": -0.4, "r²SCAN": -0.373, "PBEsol": -0.381, "LDA": -0.442, "one-shot HSE06": -0.32}, {"member": "Hf0.5Zr0.5O2", "note": "Its record lists doubts. With the dopants in the second layer, the O vacancy has ended at or partly at the top face, so the values there include its own segregation.", "r²SCAN+rVV10": -0.495, "r²SCAN": -0.457, "PBEsol": -0.465, "LDA": -0.514, "one-shot HSE06": -0.381}], "agreement": {"margin": 0.03, "all methods": {"on_each_member's_sign": {"agree": 3, "disagree": 0}, "on_each_pair's_order": {"agree": 2, "disagree": 0, "too_close_to_tell": 1}}, "r²SCAN against r²SCAN+rVV10": {"on_each_member's_sign": {"agree": 3, "disagree": 0}, "on_each_pair's_order": {"agree": 2, "disagree": 0, "too_close_to_tell": 1}, "mean_difference": 0.036, "mean_absolute_difference_as_percent_of_the_mean_size": 8.1, "mean_absolute_difference_in_changes_between_members_as_percent_of_their_mean_size": 16.8}, "PBEsol against r²SCAN+rVV10": {"on_each_member's_sign": {"agree": 3, "disagree": 0}, "on_each_pair's_order": {"agree": 3, "disagree": 0}, "mean_difference": 0.0243, "mean_absolute_difference_as_percent_of_the_mean_size": 5.5, "mean_absolute_difference_in_changes_between_members_as_percent_of_their_mean_size": 11.6}, "LDA against r²SCAN+rVV10": {"on_each_member's_sign": {"agree": 3, "disagree": 0}, "on_each_pair's_order": {"agree": 3, "disagree": 0}, "mean_difference": -0.0337, "mean_absolute_difference_as_percent_of_the_mean_size": 7.6, "mean_absolute_difference_in_changes_between_members_as_percent_of_their_mean_size": 24.2}, "one-shot HSE06 against r²SCAN+rVV10": {"on_each_member's_sign": {"agree": 3, "disagree": 0}, "on_each_pair's_order": {"agree": 2, "disagree": 0, "too_close_to_tell": 1}, "mean_difference": 0.104, "mean_absolute_difference_as_percent_of_the_mean_size": 23.5, "mean_absolute_difference_in_changes_between_members_as_percent_of_their_mean_size": 41.1}}}, {"quantity": "the solution energy in the top layer, against the dopants' and the host's own compounds, in eV for each atom of the first-named dopant", "methods_and_checks": ["Single points, in VASP unless another code is named, on r²SCAN+rVV10 structures that the learned potential PET-MAD searched, at 0 K with static nuclei. One-shot HSE06 is HSE06's energy and levels on r²SCAN+rVV10's orbitals, without self-consistency. Each member is in the lowest form that was found to keep its phase and its dopants' depth, and their sites in those needn't be alike. r²SCAN+rVV10's segregation energies, against 4 estimated from annealed surfaces (Y in ZrO2 and Al2O3, Ca in MgO and Mg in Al2O3): 143% off on average (our mark is 50%), and 3 are too large in size; 4 of 4 have the right sign. This missed our marks. Their trends across dopants, and the solution energies, are unchecked. A search with twice the effort, from another seed, found a lower form, by over 0.05 eV a cell, in 3 of 35 of the dopants' depths that keep their phase. The largest gain was 1.05 eV a cell, or 70% of their mean solution energy."], "members": [{"member": "HfO2", "note": "Its record lists doubts. With the dopants in the second layer, the O vacancy has ended at or partly at the top face, so the values there include its own segregation.", "r²SCAN+rVV10": -0.166, "r²SCAN": -0.128, "PBEsol": -0.187, "LDA": -0.265, "one-shot HSE06": -0.102}, {"member": "ZrO2", "note": "Its record lists doubts. With the dopants in the second layer, the O vacancy has ended at or partly at the top face, so the values there include its own segregation. With the dopants in the middle, the bonds of a face's layer change by 0.45 Å, though the film passes our mark, so the values that count from it include that rearrangement.", "r²SCAN+rVV10": -0.039, "r²SCAN": -0.014, "PBEsol": -0.037, "LDA": -0.1, "one-shot HSE06": 0.018}, {"member": "Hf0.5Zr0.5O2", "note": "Its record lists doubts. With the dopants in the second layer, the O vacancy has ended at or partly at the top face, so the values there include its own segregation.", "r²SCAN+rVV10": -0.174, "r²SCAN": -0.132, "PBEsol": -0.211, "LDA": -0.291, "one-shot HSE06": -0.118}], "agreement": {"margin": 0.03, "all methods": {"on_each_member's_sign": {"agree": 2, "disagree": 0, "too_close_to_tell": 1}, "on_each_pair's_order": {"agree": 2, "disagree": 0, "too_close_to_tell": 1}}, "r²SCAN against r²SCAN+rVV10": {"on_each_member's_sign": {"agree": 2, "disagree": 0, "too_close_to_tell": 1}, "on_each_pair's_order": {"agree": 2, "disagree": 0, "too_close_to_tell": 1}, "mean_difference": 0.035, "mean_absolute_difference_as_percent_of_the_mean_size": 27.7, "mean_absolute_difference_in_changes_between_members_as_percent_of_their_mean_size": 12.6}, "PBEsol against r²SCAN+rVV10": {"on_each_member's_sign": {"agree": 3, "disagree": 0}, "on_each_pair's_order": {"agree": 2, "disagree": 0, "too_close_to_tell": 1}, "mean_difference": -0.0187, "mean_absolute_difference_as_percent_of_the_mean_size": 15.8, "mean_absolute_difference_in_changes_between_members_as_percent_of_their_mean_size": 28.9}, "LDA against r²SCAN+rVV10": {"on_each_member's_sign": {"agree": 3, "disagree": 0}, "on_each_pair's_order": {"agree": 2, "disagree": 0, "too_close_to_tell": 1}, "mean_difference": -0.0923, "mean_absolute_difference_as_percent_of_the_mean_size": 73.1, "mean_absolute_difference_in_changes_between_members_as_percent_of_their_mean_size": 41.5}, "one-shot HSE06 against r²SCAN+rVV10": {"on_each_member's_sign": {"agree": 2, "disagree": 0, "too_close_to_tell": 1}, "on_each_pair's_order": {"agree": 2, "disagree": 0, "too_close_to_tell": 1}, "mean_difference": 0.059, "mean_absolute_difference_as_percent_of_the_mean_size": 46.7, "mean_absolute_difference_in_changes_between_members_as_percent_of_their_mean_size": 5.9}}}, {"quantity": "the segregation energy from the middle to the top layer, in eV for each atom of the first-named dopant", "methods_and_checks": ["Single points, in VASP unless another code is named, on r²SCAN+rVV10 structures that the learned potential PET-MAD searched, at 0 K with static nuclei. One-shot HSE06 is HSE06's energy and levels on r²SCAN+rVV10's orbitals, without self-consistency. Each member is in the lowest form that was found to keep its phase and its dopants' depth, and their sites in those needn't be alike. r²SCAN+rVV10's segregation energies, against 4 estimated from annealed surfaces (Y in ZrO2 and Al2O3, Ca in MgO and Mg in Al2O3): 143% off on average (our mark is 50%), and 3 are too large in size; 4 of 4 have the right sign. This missed our marks. Their trends across dopants, and the solution energies, are unchecked. A search with twice the effort, from another seed, found a lower form, by over 0.05 eV a cell, in 3 of 35 of the dopants' depths that keep their phase. The largest gain was 1.05 eV a cell, or 70% of their mean solution energy."], "members": [{"member": "ZrO2", "note": "Its record lists doubts. With the dopants in the second layer, the O vacancy has ended at or partly at the top face, so the values there include its own segregation. With the dopants in the middle, the bonds of a face's layer change by 0.45 Å, though the film passes our mark, so the values that count from it include that rearrangement.", "r²SCAN+rVV10": -0.718, "r²SCAN": -0.669, "PBEsol": -0.644, "LDA": -0.758, "one-shot HSE06": -0.647}, {"member": "Hf0.5Zr0.5O2", "note": "Its record lists doubts. With the dopants in the second layer, the O vacancy has ended at or partly at the top face, so the values there include its own segregation.", "r²SCAN+rVV10": -0.805, "r²SCAN": -0.784, "PBEsol": -0.821, "LDA": -0.904, "one-shot HSE06": -0.818}], "agreement": {"margin": 0.03, "all methods": {"on_each_member's_sign": {"agree": 2, "disagree": 0}, "on_each_pair's_order": {"agree": 1, "disagree": 0}}, "r²SCAN against r²SCAN+rVV10": {"on_each_member's_sign": {"agree": 2, "disagree": 0}, "on_each_pair's_order": {"agree": 1, "disagree": 0}, "mean_difference": 0.035, "mean_absolute_difference_as_percent_of_the_mean_size": 4.6, "mean_absolute_difference_in_changes_between_members_as_percent_of_their_mean_size": 32.2}, "PBEsol against r²SCAN+rVV10": {"on_each_member's_sign": {"agree": 2, "disagree": 0}, "on_each_pair's_order": {"agree": 1, "disagree": 0}, "mean_difference": 0.029, "mean_absolute_difference_as_percent_of_the_mean_size": 5.9, "mean_absolute_difference_in_changes_between_members_as_percent_of_their_mean_size": 103.4}, "LDA against r²SCAN+rVV10": {"on_each_member's_sign": {"agree": 2, "disagree": 0}, "on_each_pair's_order": {"agree": 1, "disagree": 0}, "mean_difference": -0.0695, "mean_absolute_difference_as_percent_of_the_mean_size": 9.1, "mean_absolute_difference_in_changes_between_members_as_percent_of_their_mean_size": 67.8}, "one-shot HSE06 against r²SCAN+rVV10": {"on_each_member's_sign": {"agree": 2, "disagree": 0}, "on_each_pair's_order": {"agree": 1, "disagree": 0}, "mean_difference": 0.029, "mean_absolute_difference_as_percent_of_the_mean_size": 5.5, "mean_absolute_difference_in_changes_between_members_as_percent_of_their_mean_size": 96.6}}}, {"quantity": "the segregation energy from the middle to the second layer, in eV for each atom of the first-named dopant", "methods_and_checks": ["Single points, in VASP unless another code is named, on r²SCAN+rVV10 structures that the learned potential PET-MAD searched, at 0 K with static nuclei. One-shot HSE06 is HSE06's energy and levels on r²SCAN+rVV10's orbitals, without self-consistency. Each member is in the lowest form that was found to keep its phase and its dopants' depth, and their sites in those needn't be alike. r²SCAN+rVV10's segregation energies, against 4 estimated from annealed surfaces (Y in ZrO2 and Al2O3, Ca in MgO and Mg in Al2O3): 143% off on average (our mark is 50%), and 3 are too large in size; 4 of 4 have the right sign. This missed our marks. Their trends across dopants, and the solution energies, are unchecked. A search with twice the effort, from another seed, found a lower form, by over 0.05 eV a cell, in 3 of 35 of the dopants' depths that keep their phase. The largest gain was 1.05 eV a cell, or 70% of their mean solution energy."], "members": [{"member": "ZrO2", "note": "Its record lists doubts. With the dopants in the second layer, the O vacancy has ended at or partly at the top face, so the values there include its own segregation. With the dopants in the middle, the bonds of a face's layer change by 0.45 Å, though the film passes our mark, so the values that count from it include that rearrangement.", "r²SCAN+rVV10": -0.318, "r²SCAN": -0.296, "PBEsol": -0.264, "LDA": -0.316, "one-shot HSE06": -0.327}, {"member": "Hf0.5Zr0.5O2", "note": "Its record lists doubts. With the dopants in the second layer, the O vacancy has ended at or partly at the top face, so the values there include its own segregation.", "r²SCAN+rVV10": -0.31, "r²SCAN": -0.326, "PBEsol": -0.356, "LDA": -0.39, "one-shot HSE06": -0.438}], "agreement": {"margin": 0.03, "all methods": {"on_each_member's_sign": {"agree": 2, "disagree": 0}, "on_each_pair's_order": {"agree": 0, "disagree": 0, "too_close_to_tell": 1}}, "r²SCAN against r²SCAN+rVV10": {"on_each_member's_sign": {"agree": 2, "disagree": 0}, "on_each_pair's_order": {"agree": 0, "disagree": 0, "too_close_to_tell": 1}, "mean_difference": 0.003, "mean_absolute_difference_as_percent_of_the_mean_size": 6.1, "mean_absolute_difference_in_changes_between_members_as_percent_of_their_mean_size": null}, "PBEsol against r²SCAN+rVV10": {"on_each_member's_sign": {"agree": 2, "disagree": 0}, "on_each_pair's_order": {"agree": 0, "disagree": 0, "too_close_to_tell": 1}, "mean_difference": 0.004, "mean_absolute_difference_as_percent_of_the_mean_size": 15.9, "mean_absolute_difference_in_changes_between_members_as_percent_of_their_mean_size": null}, "LDA against r²SCAN+rVV10": {"on_each_member's_sign": {"agree": 2, "disagree": 0}, "on_each_pair's_order": {"agree": 0, "disagree": 0, "too_close_to_tell": 1}, "mean_difference": -0.039, "mean_absolute_difference_as_percent_of_the_mean_size": 13.1, "mean_absolute_difference_in_changes_between_members_as_percent_of_their_mean_size": null}, "one-shot HSE06 against r²SCAN+rVV10": {"on_each_member's_sign": {"agree": 2, "disagree": 0}, "on_each_pair's_order": {"agree": 0, "disagree": 0, "too_close_to_tell": 1}, "mean_difference": -0.0685, "mean_absolute_difference_as_percent_of_the_mean_size": 21.8, "mean_absolute_difference_in_changes_between_members_as_percent_of_their_mean_size": null}}}, {"quantity": "the solution energy in the middle, against the dopants' and the host's own compounds, in eV for each atom of the first-named dopant", "methods_and_checks": ["Single points, in VASP unless another code is named, on r²SCAN+rVV10 structures that the learned potential PET-MAD searched, at 0 K with static nuclei. One-shot HSE06 is HSE06's energy and levels on r²SCAN+rVV10's orbitals, without self-consistency. Each member is in the lowest form that was found to keep its phase and its dopants' depth, and their sites in those needn't be alike. r²SCAN+rVV10's segregation energies, against 4 estimated from annealed surfaces (Y in ZrO2 and Al2O3, Ca in MgO and Mg in Al2O3): 143% off on average (our mark is 50%), and 3 are too large in size; 4 of 4 have the right sign. This missed our marks. Their trends across dopants, and the solution energies, are unchecked. A search with twice the effort, from another seed, found a lower form, by over 0.05 eV a cell, in 3 of 35 of the dopants' depths that keep their phase. The largest gain was 1.05 eV a cell, or 70% of their mean solution energy."], "members": [{"member": "ZrO2", "note": "Its record lists doubts. With the dopants in the second layer, the O vacancy has ended at or partly at the top face, so the values there include its own segregation. With the dopants in the middle, the bonds of a face's layer change by 0.45 Å, though the film passes our mark, so the values that count from it include that rearrangement.", "r²SCAN+rVV10": 0.679, "r²SCAN": 0.655, "PBEsol": 0.607, "LDA": 0.658, "one-shot HSE06": 0.665}, {"member": "Hf0.5Zr0.5O2", "note": "Its record lists doubts. With the dopants in the second layer, the O vacancy has ended at or partly at the top face, so the values there include its own segregation.", "r²SCAN+rVV10": 0.631, "r²SCAN": 0.652, "PBEsol": 0.61, "LDA": 0.613, "one-shot HSE06": 0.7}], "agreement": {"margin": 0.03, "all methods": {"on_each_member's_sign": {"agree": 2, "disagree": 0}, "on_each_pair's_order": {"agree": 0, "disagree": 1}}, "r²SCAN against r²SCAN+rVV10": {"on_each_member's_sign": {"agree": 2, "disagree": 0}, "on_each_pair's_order": {"agree": 0, "disagree": 0, "too_close_to_tell": 1}, "mean_difference": -0.0015, "mean_absolute_difference_as_percent_of_the_mean_size": 3.4, "mean_absolute_difference_in_changes_between_members_as_percent_of_their_mean_size": 93.7}, "PBEsol against r²SCAN+rVV10": {"on_each_member's_sign": {"agree": 2, "disagree": 0}, "on_each_pair's_order": {"agree": 0, "disagree": 0, "too_close_to_tell": 1}, "mean_difference": -0.0465, "mean_absolute_difference_as_percent_of_the_mean_size": 7.1, "mean_absolute_difference_in_changes_between_members_as_percent_of_their_mean_size": 106.3}, "LDA against r²SCAN+rVV10": {"on_each_member's_sign": {"agree": 2, "disagree": 0}, "on_each_pair's_order": {"agree": 1, "disagree": 0}, "mean_difference": -0.0195, "mean_absolute_difference_as_percent_of_the_mean_size": 3.0, "mean_absolute_difference_in_changes_between_members_as_percent_of_their_mean_size": 6.2}, "one-shot HSE06 against r²SCAN+rVV10": {"on_each_member's_sign": {"agree": 2, "disagree": 0}, "on_each_pair's_order": {"agree": 0, "disagree": 1}, "mean_difference": 0.0275, "mean_absolute_difference_as_percent_of_the_mean_size": 6.3, "mean_absolute_difference_in_changes_between_members_as_percent_of_their_mean_size": 172.9}}}]}